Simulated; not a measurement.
{"material": "amorphous Si₆₈B₂₀Al₁₂ oxide", "family": "silicate glasses and oxynitrides", "design": {"base": "Si", "second": "B", "second_percent": 20, "third": "Al", "third_percent": 12, "fourth": null, "fourth_percent": 0, "nitrogen": 0}, "nominal_atomic_percent": {"Al": 4.23, "B": 7.04, "O": 64.79, "Si": 23.94}, "method": "One cell of this glass, which learned potentials quenched from the melt and DFT then relaxed. One cell's values scatter about the glass's. Springs kept the hot anions from pairing. So fast a quench leaves more disorder than a real glass has, and the composition may really crystallise or unmix. VASP then calculated the cells in r²SCAN+rVV10 at one k-point, without spin. A cell counts as relaxed if no force is over 0.15 eV/Å. A learned potential proposes how the ions follow a strain or a field, and directions in which it slides are pinned. That can leave one cell's modulus a fifth too high. The moduli are Voigt's averages, an upper bound. Neighbours are counted within 1.32 times the cation's usual distance to its three nearest anions, and their means are over the cations. The mean bond length averages each kind of bond's median. The formation energy is from the elements' crystals and molecules, whose runs had their own cutoff and k-meshes, with no correction. The electrons' responses are plain r²SCAN's. The spectrum is of independent electrons on a finer mesh, with the empty bands raised by HSE06's shift. Tauc's line is fitted where α is 30,000 to 200,000 per cm, and no gap is given where it ends well below the cells' lowest transitions. The index is at 633 nm, from ε∞ in a finite field, with that spectrum's dispersion.", "check_against_measurements": {"summary": "Against measurements on dense films and bulk glasses of oxides and oxynitrides, this method's mean error, and its root-mean-square error in a change, were: density 1% low and 5% (45 cases); Young's modulus 18% low and 21% (29 cases); index 1% high and 3% (34 cases); dielectric constant κ 3% low and 37% (76 cases); Tauc gap 13% low and 23% (31 cases, and 1 with no value). Over amorphous materials of all sorts, they were 1% high and 2% for 50 bond lengths, and 1% high and 13% for 53 coordination numbers. No formation energy or thermal conductivity was compared.", "properties": {"density": {"bar": "met", "least_change_taken_as_resolved": "12%"}, "Young's modulus": {"bar": "missed, with an error in a change of 21% (23% among films), against a bar of 11% and 64% for predicting no change", "least_change_taken_as_resolved": "26%"}, "refractive index": {"bar": "missed, with an error in a change of 4.1% among films, against a bar of 3.5% and 19% for predicting no change", "least_change_taken_as_resolved": "7%"}, "dielectric constant κ": {"bar": "missed, with an error in a change of 37% (45% among films), against a bar of 15% and 90% for predicting no change", "least_change_taken_as_resolved": "57%"}, "Tauc gap": {"bar": "missed, with an error in a change of 23%, against a bar of 9% and 39% for predicting no change", "least_change_taken_as_resolved": "26%"}, "mean bond length": {"bar": "missed, with an error in a change of 2.7% among films, against a bar of 2% and 22% for predicting no change", "least_change_taken_as_resolved": "4%"}, "mean coordination number": {"bar": "missed, with an error in a change of 13% (15% among films), against a bar of 10% and 69% for predicting no change", "least_change_taken_as_resolved": "17%"}}}, "caution": "Some of these results are doubtful; see the notes after them.", "atoms_in_the_cell": {"Al": 5, "B": 7, "O": 66, "Si": 24}, "density_g_per_cm3": 2.095, "youngs_modulus_gpa": 53.809, "mean_coordination": 3.778, "mean_bond_length_angstrom": 1.599, "formation_energy_ev_per_atom": -2.898, "static_dielectric_constant": 3.804, "refractive_index": 1.451, "tauc_gap_ev": 7.422, "bulk_modulus_gpa": 34.955, "shear_modulus_gpa": 21.637, "electronic_dielectric_constant": 2.083, "hse06_gap_between_levels_at_gamma_ev": 6.505, "failures": [], "structure_from_the_learned_potential": {"cubic_cell_side_angstrom": 11.534, "positions_angstrom": {"Al": [[1.447, 8.797, 3.712], [10.851, 1.731, 2.478], [3.933, 5.124, 0.972], [4.239, 7.588, 10.183], [5.864, 0.264, 2.418]], "B": [[5.509, 3.988, 10.65], [1.618, 0.372, 8.995], [8.773, 5.294, 6.921], [2.396, 8.642, 8.14], [9.285, 3.777, 3.814], [6.39, 7.584, 2.913], [3.117, 10.11, 2.138]], "O": [[3.663, 6.928, 4.929], [0.02, 9.044, 2.874], [10.268, 8.011, 8.05], [7.848, 7.683, 9.246], [2.401, 7.418, 2.685], [0.416, 5.144, 10.584], [9.509, 1.76, 1.371], [2.694, 9.962, 3.386], [5.057, 7.968, 2.853], [10.045, 6.879, 10.433], [11.35, 3.496, 8.576], [6.102, 4.437, 5.066], [9.145, 5.675, 8.164], [0.774, 1.067, 8.213], [2.659, 4.32, 8.068], [4.342, 3.693, 9.942], [10.416, 0.751, 10.583], [6.761, 10.497, 1.862], [10.829, 9.826, 9.748], [7.387, 10.219, 8.992], [2.592, 4.091, 0.868], [7.989, 6.063, 6.094], [4.228, 6.202, 9.206], [4.07, 11.088, 1.863], [6.201, 1.083, 8.93], [8.381, 4.682, 3.806], [1.295, 11.34, 10.191], [5.459, 2.137, 6.123], [10.211, 2.957, 3.692], [7.345, 7.99, 2.069], [8.012, 1.933, 5.567], [4.271, 11.136, 10.747], [6.193, 0.713, 4.037], [3.413, 6.948, 0.207], [4.995, 10.411, 8.206], [2.862, 1.467, 0.483], [1.067, 2.691, 10.75], [2.867, 0.104, 8.535], [1.222, 9.323, 7.902], [9.258, 9.808, 2.035], [7.975, 9.265, 11.365], [10.348, 1.811, 6.772], [0.778, 7.297, 0.56], [2.656, 9.347, 1.041], [11.429, 10.488, 0.715], [4.186, 5.516, 2.64], [3.192, 8.999, 9.311], [5.476, 1.323, 1.053], [6.714, 6.717, 3.927], [3.524, 3.833, 5.605], [8.031, 1.537, 10.718], [2.899, 7.714, 7.317], [9.179, 4.095, 6.401], [5.439, 4.75, 0.212], [6.776, 11.441, 6.6], [10.016, 3.323, 10.832], [1.118, 3.031, 6.372], [6.674, 3.572, 10.07], [8.21, 2.495, 8.209], [1.318, 8.115, 5.257], [10.961, 0.106, 3.047], [5.21, 4.41, 7.519], [0.771, 2.393, 1.833], [1.663, 5.648, 6.08], [5.646, 8.544, 10.342], [0.824, 7.578, 9.571]], "Si": [[0.156, 2.35, 7.489], [5.071, 3.694, 6.071], [1.821, 2.706, 0.671], [2.242, 7.772, 1.051], [8.913, 2.531, 6.77], [7.261, 5.493, 4.758], [6.585, 1.125, 5.522], [3.909, 6.898, 3.339], [9.291, 7.069, 8.982], [11.458, 3.658, 10.182], [11.507, 8.745, 8.781], [4.163, 0.578, 0.515], [2.349, 7.101, 5.893], [11.338, 11.004, 10.75], [10.784, 10.282, 2.215], [6.404, 11.196, 8.157], [3.845, 10.609, 9.294], [7.831, 9.426, 1.437], [0.103, 6.692, 10.73], [7.17, 8.949, 10.008], [2.223, 4.192, 6.51], [9.483, 1.853, 11.33], [7.251, 2.19, 9.483], [4.103, 4.696, 8.697]]}}, "structure_relaxed_by_dft": {"cubic_cell_side_angstrom": 11.544, "positions_angstrom": {"Al": [[1.449, 8.81, 3.717], [10.857, 1.743, 2.482], [3.932, 5.134, 0.97], [4.241, 7.589, 10.193], [5.854, 0.269, 2.419]], "B": [[5.504, 3.984, 10.658], [1.625, 0.376, 9.003], [8.776, 5.299, 6.935], [2.397, 8.648, 8.148], [9.295, 3.785, 3.83], [6.395, 7.598, 2.925], [3.129, 10.12, 2.139]], "O": [[3.667, 6.935, 4.935], [0.027, 9.062, 2.872], [10.282, 8.019, 8.057], [7.861, 7.694, 9.262], [2.404, 7.431, 2.687], [0.422, 5.152, 10.579], [9.524, 1.772, 1.366], [2.698, 9.969, 3.385], [5.057, 7.976, 2.86], [10.063, 6.895, 10.442], [11.37, 3.5, 8.571], [6.106, 4.437, 5.076], [9.153, 5.682, 8.177], [0.783, 1.071, 8.219], [2.654, 4.323, 8.068], [4.333, 3.685, 9.95], [10.43, 0.754, 10.592], [6.77, 10.519, 1.877], [10.846, 9.83, 9.769], [7.388, 10.227, 9.008], [2.596, 4.094, 0.867], [7.985, 6.066, 6.109], [4.219, 6.201, 9.223], [4.081, 11.101, 1.864], [6.198, 1.075, 8.942], [8.39, 4.687, 3.826], [1.298, 11.357, 10.205], [5.466, 2.136, 6.143], [10.222, 2.967, 3.697], [7.351, 8.014, 2.083], [8.016, 1.934, 5.572], [4.282, 11.136, 10.759], [6.178, 0.71, 4.046], [3.423, 6.953, 0.212], [5.001, 10.407, 8.213], [2.866, 1.464, 0.481], [1.081, 2.696, 10.748], [2.878, 0.1, 8.549], [1.228, 9.34, 7.92], [9.271, 9.826, 2.032], [7.972, 9.279, 11.383], [10.354, 1.807, 6.781], [0.789, 7.305, 0.557], [2.67, 9.354, 1.038], [11.449, 10.511, 0.723], [4.185, 5.524, 2.638], [3.199, 8.999, 9.322], [5.487, 1.323, 1.044], [6.715, 6.713, 3.925], [3.531, 3.838, 5.609], [8.044, 1.538, 10.719], [2.89, 7.712, 7.326], [9.186, 4.094, 6.414], [5.435, 4.756, 0.209], [6.782, 11.449, 6.609], [10.035, 3.324, 10.823], [1.116, 3.028, 6.365], [6.667, 3.561, 10.076], [8.212, 2.491, 8.216], [1.322, 8.121, 5.257], [10.965, 0.117, 3.054], [5.208, 4.412, 7.534], [0.766, 2.392, 1.818], [1.661, 5.649, 6.074], [5.649, 8.541, 10.354], [0.832, 7.586, 9.575]], "Si": [[0.16, 2.345, 7.487], [5.075, 3.696, 6.085], [1.827, 2.706, 0.663], [2.251, 7.783, 1.052], [8.92, 2.53, 6.779], [7.26, 5.499, 4.768], [6.586, 1.125, 5.53], [3.911, 6.905, 3.344], [9.302, 7.077, 8.99], [11.479, 3.663, 10.175], [11.52, 8.758, 8.788], [4.171, 0.579, 0.508], [2.349, 7.102, 5.898], [11.354, 11.016, 10.763], [10.795, 10.301, 2.218], [6.407, 11.199, 8.166], [3.854, 10.608, 9.306], [7.837, 9.445, 1.445], [0.111, 6.699, 10.735], [7.174, 8.955, 10.024], [2.222, 4.191, 6.507], [9.495, 1.86, 11.331], [7.251, 2.184, 9.488], [4.095, 4.694, 8.707]]}}, "notes_on_the_results": {"known_limit": "Over the 6 cells of amorphous Si₆₈B₂₀Al₁₂ oxide, 3 of the 42 B atoms have only two neighbours. The learned potential's fast quench often leaves such atoms, so boron's coordination here, and the properties that depend on it, needn't be a real glass's."}, "run_times": ["melt and quench on the learned potential PET-MAD-S 1.6 (with VASP's single points, to correct its pressure), 6 runs (97 to 102 atoms): 2,914 to 9,785 s each on 4 vCPUs (AMD EPYC, Intel Xeon).", "r²SCAN+rVV10 relaxation in VASP, 6 runs (97 to 102 atoms): 234 to 694 s each on 16 vCPUs (AMD EPYC, Intel Xeon).", "r²SCAN response to a field in VASP, 4 runs (97 to 102 atoms): 774 to 1,760 s each on 16 vCPUs (AMD EPYC, Intel Xeon).", "r²SCAN+rVV10 force constants in VASP, 4 runs (97 to 102 atoms): 660 to 784 s each on 16 vCPUs (AMD EPYC, Intel Xeon).", "r²SCAN+rVV10 elastic constants in VASP, 6 runs (97 to 102 atoms): 693 to 1,325 s each on 16 vCPUs (AMD EPYC, Intel Xeon).", "HSE06 levels in VASP, 4 runs (97 to 102 atoms): 106 to 163 s each on 16 vCPUs (AMD EPYC, Intel Xeon).", "r²SCAN optical spectrum in VASP, 4 runs (97 to 102 atoms): 381 to 656 s each on 16 vCPUs (AMD EPYC, Intel Xeon).", "r²SCAN response to a field in VASP (again, by damped steps, as the Born charges had missed their sum rule), 3 runs (97 to 102 atoms): 944 to 2,067 s each on 16 vCPUs (AMD EPYC, Intel Xeon)."]}